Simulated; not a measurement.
{"formula": "MgSi2", "space_group": "R-3m", "property": "barrier to an atom's migration", "of": {"atom": "Si", "mechanism": "interstitial", "path": "the easiest"}, "method": {"name": "r²SCAN in a supercell, on paths from nudged elastic bands in the learned potential PET-MAD", "program": "The DFT code, with UPET 0.3.1 and ASE 3.30 for the paths", "known_error": ""}, "notes": ["The barrier is the least energy, above the lowest form of one isolated interstitial, at which the hops that were found join into an endless path. The energy to make the interstitial, its binding to other defects, and zero-point motion are left out.", "The supercell has 48 atoms and repeats every 9.8 Å, with the crystal's lattice held. The interstitial is neutral, since the crystal is a metal.", "The potential's own figures, the hops' lengths and the size corrections come from structures that the learned potential PET-MAD relaxed and DFT didn't. The potential was trained on r²SCAN.", "Each energy has its own size correction, for the strain between the defect and its periodic copies, which the potential finds in a cell of 288 atoms.", "The search follows a limited number of forms and hops, and can miss a lower path.", "Fixed settings of the search for hops, unless a run says otherwise: BFGS relaxes the defect's forms to 0.015 eV/Å or for 150 steps, whichever comes first. Each hop is first relaxed halfway along, in up to 5 of the roomiest ways past the atoms in between. Only hops that may bear on a barrier, and a few more, get a band, by one of those ways. Another way gets one only if its middle lies below that band's top, so a lower way can be missed. A band starts with 5 to 9 images between its ends, and has springs of 1 eV/Å² and the improved tangent. FIRE moves it to 0.3 eV/Å or for 25 steps, and then, with its top image climbing and looser limits for the others, to 0.04 eV/Å or for 80 steps. A band that passes a resting place is split there. A top image that hasn't settled is then moved on its own, by BFGS. A hop is given up if its ends relax to other places, if over 0.12 eV/Å is left on its top image, or if an atom jumps over 2.2 Å between images. In a larger cell BFGS relaxes each form and saddle to 0.01 eV/Å or for 110 steps, with a saddle kept from moving along its unstable mode, or along its band if none is found. It counts as lost there if its fastest atom's distance to one of its 4 nearest neighbours changes by over 0.3 Å. Any band still running 120 minutes into the search is stopped, and so is any relaxation at 180 minutes.", "Fixed settings of the denser bands in PET-MAD: up to 12 hops that still have no saddle, and may decide the easiest path or the barrier that was asked for, get such bands from two starts, and keep the lower. Those have 7 to 35 images between their ends, whatever number the run has set, and springs of 5 eV/Å². FIRE moves them whole for up to 250 steps, and only then do their top images climb, by BFGS. They are given up 220 minutes into the search, and in this potential the search's other two limits on time are 180 minutes longer than usual.", "Fixed settings of DFT's correction of a hop: it takes up to 10 quasi-Newton steps, which start from the potential's force constants and move no atom over 0.2 Å. They end once the next is predicted to change the energy by under 0.02 eV, or 0.06 after the last that is allowed, and that change is added. A saddle whose first forces reach 0.15 eV/Å (rms) is also tested by a step off it, if any step is left."], "caution": "The crystal's structure or ground state is in some doubt; see the notes after the results.", "values": {"barrier_eV": 0.21, "path_crosses_the_crystal": "in the ab plane", "hops_calculated_in_DFT": [{"between": "two like interstitial sites", "length_Å": 2.25, "saddle_above_the_lowest_form_eV": 0.21}], "neighbours_of_the_moving_atom": {"at_the_limiting_saddle": "2 Si at 2.34 Å and 2 Mg at 2.49 Å", "nearest_other_atom_there": "Mg at 2.95 Å", "nearest_Si_there_had_they_not_moved": "2.17 Å"}, "size_correction_in_the_barrier_eV": -0.07, "by_the_learned_potential_alone": {"barrier_eV": 0.33, "energies_along_the_limiting_hop_without_size_correction_eV": [0.0, 0.08, 0.27, 0.4, 0.28, 0.1, 0.03], "limiting_hop_bows_by_Å": 0.0}}, "structure": {"cell": {"a": 3.733, "c": 14.282}, "sites": [["Mg", "3a", 0, 0, 0], ["Si", "6c", 0, 0, 0.2018]], "relaxed_in": "r²SCAN", "starting_structure": "a calculated one from the Alexandria database"}, "ground_state": {"method": "r²SCAN", "program": "dft", "energy_above_hull_meV_per_atom": 133, "magnetic_order": "none"}, "notes_on_the_results": {"notes": ["As the potential relaxes it, without DFT, the interstitial is at (0.33, 0.67, 0.31), with 4 Si at 2.32 to 2.61 Å and 3 Mg at 2.60 Å.", "On the potential's interstitial and saddle, r²SCAN found forces of 0.09 eV/Å (rms). Relaxing them in r²SCAN moved atoms by up to 0.08 Å. That took 1 step for the interstitial and 1 step for the saddle.", "Of 20 candidate hops, the potential has a finished band for 12. The search dropped 4 of the 20 beforehand, for lying over about 5 eV halfway or for sliding to another resting place. With no correction for the cell's size, it has the limiting hop's top at 0.40 eV. The lowest hops that this calculation left to the potential are one in which 2 atoms move together, by 2.65 and 2.63 Å, with its top at 1.54 eV; one in which 2 atoms move together, by 3.33 and 2.63 Å, at 1.66 eV; one in which 2 atoms move together, by 3.88 and 2.64 Å, at 1.66 eV. Those with no finished band include one in which 2 atoms move, by 4.35 and 3.31 Å, whose roughly relaxed middle lies at 0.71 eV.", "No barrier is given for all three directions, since DFT didn't settle the saddle in 10 steps from the learned potential's structure.", "In the supercell the potential has 0.40 eV for the saddle that limits its own easiest path, and on the same structures, with no atom moved, a second potential, PET-OMat, has 0.41 eV.", "The remaining notes are on the crystal's structure and ground state.", "Learned potentials relaxed some other structures of this formula and put them higher, and DFT didn't calculate them, so one may still be lower."]}, "run_times": {"this_property": ["The learned potential PET-MAD, relaxations and nudged elastic bands for an interstitial's hops, then single points of the smaller cell in PET-OMat (49 atoms, at least 12 paths, minima and saddles relaxed again with 289 atoms): 2.4 h on 16 vCPUs (AMD EPYC).", "The learned potential PET-MAD, finite-difference Hessian to precondition DFT's steps, 2 runs (49 atoms): 44 to 55 s each on 4 vCPUs.", "r²SCAN single point, 4 runs (49 atoms, 80 k-points): 16 s to 2.6 min each on 16 vCPUs, summing to 4.0 min.", "Together these used 39 vCPU-hours."]}}